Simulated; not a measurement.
{"formula": "V", "space_group": "Im-3m", "property": "sound speeds, the Debye temperature, and rough estimates of the thermal conductivity", "method": {"name": "Christoffel's equation for sound, starting from the crystal as relaxed in revTPSS", "program": "VASP 6.6.1", "run_in": "revTPSS", "by_quantity": ["Debye temperature, longitudinal speed of sound, transverse speed of sound: revTPSS, from the elastic constants"], "in_general": "The elastic constants, from strained cells in the ground state's own method, give the speeds and the Debye temperature. Cahill's model gives the conductivity of a glass, and Slack's formula a rough one for the crystal, with no scattering calculated and the anharmonicity guessed from Poisson's ratio. In our test on 51 measured crystals, with r²SCAN's elastic constants, Slack's was typically off by a factor of 2.6, either way. The ground state's own program gives the stresses. Our own scripts fit the elastic constants to them, and apply the published formulas."}, "structure": {"cell": {"a": 2.97}, "sites": [["V", "2a", 0, 0, 0]], "relaxed_in": "revTPSS", "starting_structure": "a measured one from the Crystallography Open Database"}, "values": {"longitudinal_sound_speed_of_a_polycrystal_in_km/s": 6.16, "shear_sound_speed_of_a_polycrystal_in_km/s": 2.33, "Debye_mean_of_the_sound_speeds_in_km/s": 2.59, "highest_sound_speed_in_any_direction_in_km/s": 6.63, "lowest_sound_speed_in_any_direction_in_km/s": 1.88, "acoustic_impedance_of_a_polycrystal_in_MRayl": 39.8, "Debye_temperature_from_the_elastic_constants_in_K": 328, "least_lattice_thermal_conductivity_at_300_K_by_Cahill's_model_in_W/(m_K)": 0.93, "lattice_thermal_conductivity_at_300_K_by_Slack's_formula_in_W/(m_K)": null}, "notes_on_the_results": {"notes": ["Sound, from the elastic constants by VASP's revTPSS: in a polycrystal 6.16 km/s lengthwise and 2.33 in shear, from a bulk modulus of 198 GPa, a shear modulus of 35.2 GPa and a density of 6.46 g/cm³. Its acoustic impedance is 39.8 MRayl.", "The three waves' speeds in km/s are 6.63, 1.88 and 1.88 along a. Over all directions they range from 1.88 to 6.63.", "Debye temperature: 328 K, from a mean speed of 2.59 km/s, which is over the single crystal's directions and weights the slowest waves most.", "Cahill's model gives 0.93 W/(m K) at 300 K for the conductivity that its lattice would have as a glass, which is roughly the least that it could have.", "In revTPSS it is a metal, whose electrons carry and scatter heat, so Slack's estimate is left out."]}, "run_times": {"this_calculation": ["The learned potential PET-OMat, finite-difference Hessian to precondition DFT's relaxation, 2 runs (1 atom): 1 s each on 4 vCPUs (AMD EPYC).", "VASP, revTPSS relaxation in a fixed cell for the elastic constants, 2 runs (1 atom, 32×32×32 k-mesh, 1 step): 2.9 min each on 16 vCPUs.", "Together these used 94 vCPU-minutes."]}}